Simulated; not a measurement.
{"formula": "Ta2Se3", "space_group": "P2_1/m", "property": "relaxed structure and formation energy", "method": {"name": "r²SCAN", "program": "dft", "known_error": "On compounds other than oxides and halides in our tests, it missed measured formation enthalpies by 0.06 eV per atom and volumes by 1.6% on average. Its competing phases and elements may have used one too. Put on one zero, their energies agreed within 0.13 meV per atom in nine of ten, but about one magnetic run in fifty ended in another state."}, "notes": ["The values with spin–orbit coupling rest on a further run, with no atom moved. All the others leave it out.", "The hull is built from a list of measured and predicted phases of these elements, in the same method. Most of those were relaxed by a learned potential and then loosely by DFT, which in a few left the potential's cell as it was.", "In our tests the cohesive energies of 22 transition metals missed by 0.4 eV per atom on average, and a compound carries its elements' errors in proportion.", "The states at the Fermi level are averaged over about 0.1 eV.", "A label such as Ta1 counts that element's sites, in the structure's order.", "The formation energy is relative to bcc Ta and trigonal Se.", "A real form can lie above another if it is made at high pressure or temperature. DFT can also misrank two forms, as r²SCAN puts rutile above anatase, and hcp Co above bcc."], "caution": "Some of these results are doubtful; see the notes after them.", "values": {"formation_energy_eV_per_atom": -0.853, "energy_above_hull_meV_per_atom": 19, "cohesive_energy_eV_per_atom": 5.55, "band_gap_eV": 0.0, "states_at_fermi_level_per_eV_per_atom": 0.38, "unenhanced_sommerfeld_coefficient_mJ_per_K2_per_mol_of_atoms": 0.9, "density_g_per_cm3": 9.77, "volume_Å3_per_atom": 20.35, "magnetic_order": "none", "formation_energy_with_spin_orbit_eV_per_atom": -0.851, "band_gap_with_spin_orbit_eV": 0.0, "states_at_fermi_level_with_spin_orbit_per_eV_per_atom": 0.36, "dimensions_of_bonding": 3, "is_polar": false, "nearest_neighbours_Å": {"Ta–Se": 2.51}, "neighbours": {"Ta1": "6 Se at 2.51 to 2.76 Å and 5 Ta (2 at 3.07, 1 at 3.35 and 2 at 3.43 Å) [TaSe₆ octahedron, angles 77 to 105°]", "Ta2": "6 Se (5 at 2.56 to 2.72 and 1 at 3.07 Å) and 5 Ta (2 at 2.89, 1 at 3.35 and 2 at 3.43 Å) [TaSe₆ octahedron, uneven bonds, angles 75 to 112°]", "Se1": "4 Ta (2 at 2.56, 1 at 2.58 and 1 at 2.76 Å)", "Se2": "3 Ta (1 at 2.51 and 2 at 2.56 Å)", "Se3": "5 Ta (2 at 2.72, 2 at 2.74 and 1 at 3.07 Å)"}, "lowest_mixture_of_other_formulas": [{"formula": "Ta3Se4", "space_group": "P6_3/m", "share_of_atoms": 0.525, "formation_energy_eV_per_atom": -0.84, "structure_is_by_analogy": true}, {"formula": "Ta7Se12", "space_group": "C2/m", "share_of_atoms": 0.475, "formation_energy_eV_per_atom": -0.907, "structure_is_by_analogy": true}], "energy_above_that_mixture_meV_per_atom": 19}, "measured": ["Measured: density 10.04 g/cm³ (Mo2S3 type, X-ray density, X-ray diffraction)."], "structure": {"cell": {"a": 6.608, "b": 3.427, "c": 9.282, "beta": 104.54}, "sites": [["Ta", "2e", 0.1141, 0.25, 0.1331], ["Ta", "2e", 0.3245, 0.25, 0.5008], ["Se", "2e", 0.5251, 0.25, 0.2953], ["Se", "2e", 0.729, 0.25, 0.0125], ["Se", "2e", 0.9666, 0.25, 0.6579]], "relaxed_in": "r²SCAN", "before_relaxation": {"source": "a calculated one from the Materials Project", "space_group": "P2_1/m", "cell": {"a": 6.624, "b": 3.426, "c": 9.276, "beta": 104.45}, "sites": [["Ta", "2e", 0.1131, 0.25, 0.133], ["Ta", "2e", 0.3247, 0.25, 0.501], ["Se", "2e", 0.5244, 0.25, 0.295], ["Se", "2e", 0.7284, 0.25, 0.0119], ["Se", "2e", 0.9673, 0.25, 0.6577]]}}, "notes_on_the_results": {"notes": ["A learned potential took the relaxation's first steps, and DFT finished it. Its relaxation looked for no distortion of lower symmetry, except any that an order of spins or orbitals brings. A separate calculation of its harmonic phonons, in the same method, gave an imaginary mode. That may mean that the crystal would distort at 0 K, but in a metal or a magnet it can also be only an error of that calculation. These values are for the structure as given.", "Through its 6 Se, Ta1 shares a face with 1 Ta, edges with 4 Ta, and corners with 6 Ta (Ta–Se–Ta 123 to 130°). Through its 6 Se, Ta2 shares a face with 1 Ta, edges with 6 Ta, and corners with 6 Ta (Ta–Se–Ta 123 to 130°).", "Another structure of this formula, one built by analogy with a form of Nb₂Te₃, in space group C2/m, lies 6 meV per atom below the crystal. That structure has a formation energy of −0.860 eV per atom and 20.6 Å³ per atom, and is listed with 10 atoms in its primitive cell. On its own mesh of k-points, that structure's gap is zero in r²SCAN.", "The relaxed crystal is itself among the listed phases, one from the Materials Project, and the Materials Project or the COD lists a sample in its space group.", "No lower state came from starting with parallel or opposed spins."]}, "run_times": {"relaxation_and_ground_state": ["r²SCAN single point, 4 runs (10 atoms): from 12 s (150 k-points, light settings) to 16 s (48 k-points, spin-polarised) on 4 vCPUs (AMD EPYC), summing to 55 s.", "r²SCAN single point, 9 runs: from 7 s (10 atoms, 150 k-points, spin-polarised, light settings) to 16 s (20 atoms, 90 k-points, spin-polarised, light settings) on 16 vCPUs (AMD EPYC), summing to 99 s.", "r²SCAN relaxation (10 atoms, 180 k-points, 6 steps): 14 s on 16 vCPUs (AMD EPYC).", "r²SCAN single point with band energies (10 atoms, 210 k-points, bands at 324 k-points): 17 s on 16 vCPUs (AMD EPYC).", "r²SCAN single point with density of states (10 atoms, 108 k-points, 864-point k-mesh for the density of states): 8 s on 16 vCPUs (AMD EPYC).", "r²SCAN+SOC single point with density of states (10 atoms, 108 k-points, 864-point k-mesh for the density of states): 45 s on 16 vCPUs (AMD EPYC).", "Together these used 52 vCPU-minutes."]}}